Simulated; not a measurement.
{"formula": "TaPd3Pt4", "space_group": "I4/mmm", "property": "relaxed structure and formation energy", "method": {"name": "r²SCAN", "program": "dft", "known_error": "On alloys and other crystals with few anions or none in our tests, it missed measured formation enthalpies by 0.05 eV per atom and volumes by 1.5% on average. Its competing phases and elements may have used one too. Put on one zero, their energies agreed within 0.13 meV per atom in nine of ten, but about one magnetic run in fifty ended in another state."}, "notes": ["A learned potential took the relaxation's first steps, and DFT finished it. No distortion of lower symmetry was looked for, except any that an order of spins or orbitals brings, so the crystal may be unstable against one.", "The values with spin–orbit coupling rest on a further run, with no atom moved. All the others leave it out.", "The hull is built from a list of measured and predicted phases of these elements, in the same method. Most of those were relaxed by a learned potential and then loosely by DFT, which in a few left the potential's cell as it was.", "In our tests the cohesive energies of 22 transition metals missed by 0.4 eV per atom on average, and a compound carries its elements' errors in proportion.", "The states at the Fermi level are averaged over about 0.1 eV.", "A label such as Pd1 counts that element's sites, in the structure's order.", "The formation energy is relative to bcc Ta, fcc Pd (ferromagnetic in r²SCAN, unlike the real metal; the moments lower that metal by about 10 meV per Pd atom) and fcc Pt.", "Our list of phases has no other structure of this formula, so none was compared."], "values": {"formation_energy_eV_per_atom": -0.44, "energy_above_hull_meV_per_atom": 3, "cohesive_energy_eV_per_atom": 5.81, "band_gap_eV": 0.0, "states_at_fermi_level_per_eV_per_atom": 0.61, "unenhanced_sommerfeld_coefficient_mJ_per_K2_per_mol_of_atoms": 1.43, "density_g_per_cm3": 17.35, "volume_Å3_per_atom": 15.32, "magnetic_order": "none", "formation_energy_with_spin_orbit_eV_per_atom": -0.43, "band_gap_with_spin_orbit_eV": 0.0, "states_at_fermi_level_with_spin_orbit_per_eV_per_atom": 0.65, "dimensions_of_bonding": 3, "is_polar": false, "nearest_neighbours_Å": {"Pd–Pt": 2.74, "Ta–Pt": 2.74, "Pd–Pd": 2.8}, "neighbours": {"Ta": "8 Pt at 2.74 Å and 4 Pd at 2.79 Å [cuboctahedron]", "Pd1": "8 Pt at 2.74 Å and 4 Ta at 2.79 Å [cuboctahedron]", "Pd2": "4 Pd at 2.80 Å and 8 Pt (4 at 2.80 and 4 at 2.86 Å) [cuboctahedron]", "Pt": "2 Ta at 2.74 Å, 6 Pd (2 at 2.74, 2 at 2.80 and 2 at 2.86 Å) and 4 Pt at 2.79 Å [cuboctahedron]"}, "shortest_distances_of_other_pairs_Å": {"Ta–Ta": 3.95}, "lowest_mixture_of_other_formulas": [{"formula": "TaPd4Pt4", "space_group": "I4/mmm", "share_of_atoms": 0.818, "formation_energy_eV_per_atom": -0.403, "structure_is_by_analogy": true}, {"formula": "TaPt3", "space_group": "P2_1/m", "share_of_atoms": 0.091, "formation_energy_eV_per_atom": -0.769, "structure_is_from": "the Materials Project"}, {"formula": "TaPdPt6", "space_group": "P4/mmm", "share_of_atoms": 0.091, "formation_energy_eV_per_atom": -0.469, "structure_is_by_analogy": true}], "energy_above_that_mixture_meV_per_atom": 3}, "structure": {"cell": {"a": 3.951, "c": 15.697}, "sites": [["Ta", "2a", 0, 0, 0], ["Pd", "2b", 0, 0, 0.5], ["Pd", "4e", 0, 0, 0.2525], ["Pt", "8g", 0, 0.5, 0.1209]], "relaxed_in": "r²SCAN", "before_relaxation": {"source": "a calculated one from the Alexandria database", "space_group": "I4/mmm", "cell": {"a": 3.988, "c": 15.807}, "sites": [["Ta", "2a", 0, 0, 0], ["Pd", "2b", 0, 0, 0.5], ["Pd", "4e", 0, 0, 0.2527], ["Pt", "8g", 0, 0.5, 0.1209]]}}, "notes_on_the_results": {"notes": ["The relaxed crystal is itself among the listed phases, one from Alexandria.", "No lower state came from starting with parallel or opposed spins."]}, "run_times": {"relaxation_and_ground_state": ["The learned potential PET-MAD, first guess at the structure, which DFT may not use (8 atoms): 10 s on 4 vCPUs (AMD EPYC).", "r²SCAN single point, 12 runs: from 7 s (8 atoms, 243 k-points, light settings) to 34 s (16 atoms, 196 k-points, spin-polarised, light settings) on 4 vCPUs (AMD EPYC), summing to 3.1 min.", "r²SCAN single point, 2 runs (16 atoms, spin-polarised, light settings): 14 s (200 k-points) and 23 s (288 k-points) on 16 vCPUs (AMD EPYC).", "r²SCAN relaxation (8 atoms, 400 k-points, 5 steps): 21 s on 4 vCPUs (AMD EPYC).", "r²SCAN single point with band energies (8 atoms, 400 k-points, bands at 172 k-points): 23 s on 4 vCPUs (AMD EPYC).", "r²SCAN single point with density of states (8 atoms, 144 k-points, 1,152-point k-mesh for the density of states): 17 s on 4 vCPUs (AMD EPYC).", "r²SCAN+SOC single point with density of states (8 atoms, 144 k-points, 1,152-point k-mesh for the density of states): 15 s on 16 vCPUs (AMD EPYC).", "Together these used 31 vCPU-minutes."]}}